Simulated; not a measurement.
{"formula": "ScCoRu2C", "space_group": "P4/mmm", "property": "Mössbauer parameters", "of": {"nucleus": "99Ru"}, "method": {"name": "r²SCAN", "program": "dft", "known_error": "In our tests its isomer shifts missed 11 measured ones by 0.06 mm/s on average, of a range of 1.9."}, "notes": ["The parameters are for atoms at rest. Velocities are for the γ ray of 89.4 keV. The coupling is eQVzz, for the excited level's tabulated quadrupole moment Q of +231 mb (Stone, IAEA, INDC(NDS)-0833, 2021).", "The hyperfine field rests on the calculated magnetic order, leaves out its orbital and dipolar parts, which can be as large, and isn't given as a value. In our tests on two oxides, with parallel spins, it was 0.9 and 2.9 times the measured one.", "The isomer shift is against Ru metal, from the density at the nucleus by a straight line that is fitted to the measured shifts of 11 sites. Four of those are complex ions, which we calculated in salts of our own choice. We haven't compared this nucleus's calculated couplings with measured ones.", "The gradients are those of the magnetic state, whose order, uneven filling of the orbitals or slight distortion can give a site a gradient or an asymmetry that the structure's symmetry forbids.", "Where the asymmetry is near 1, the signs and Vzz's axis say little.", "The remaining notes are on the crystal's structure and ground state.", "r²SCAN puts the magnetic metals Cr, Fe and Co too low in energy beside many of their compounds, so one that has been made can seem unstable, most of all where that element is among its competing phases."], "caution": "The crystal's structure or ground state is in some doubt; see the notes after the results.", "values": {"sites": {"Ru": {"isomer_shift_mm_per_s": -0.28, "quadrupole_coupling_mm_per_s": 0.54, "Vzz_1e21_V_per_m2": 6.98, "asymmetry": 0.9, "Vzz_axis": "along c", "contact_hyperfine_field_T": null}}}, "structure": {"cell": {"a": 4.082, "c": 3.792}, "sites": [["Sc", "1a", 0, 0, 0], ["Co", "1c", 0.5, 0.5, 0], ["Ru", "2e", 0, 0.5, 0.5], ["C", "1d", 0.5, 0.5, 0.5]], "relaxed_in": "r²SCAN", "starting_structure": "a calculated one from the Open Quantum Materials Database"}, "ground_state": {"method": "r²SCAN", "program": "dft", "energy_above_hull_meV_per_atom": 12, "magnetic_order": "antiferromagnetic"}, "notes_on_the_results": {"notes": ["At Ru the calculation gives a contact hyperfine field of zero.", "By Löwdin's projections, Ru's d orbitals hold 7.36 electrons, and dxy + dx²−y² − (dxz + dyz)/2 − dz² is −0.26, with z along the axis of Vzz. These counts move charge from anions to cations, so they compare only between sites with like neighbours, and to about 0.03 electron. A positive imbalance makes Vzz more positive, but uneven p orbitals, which aren't counted, often outweigh it.", "The remaining notes are on the crystal's structure and ground state.", "Only some starts reach its moments, and DFT often gives such a metal moments that the real one lacks, so this one's may not be real."]}, "run_times": {"this_property": ["r²SCAN single point with electric field gradients, 2 runs (10 atoms, spin-polarised): 51 s (1,408 k-points) and 89 s (2,940 k-points) on 16 vCPUs (AMD EPYC).", "r²SCAN single point (10 atoms, 648 k-points, spin-polarised): 1.8 min on 4 vCPUs (AMD EPYC).", "Together these used 44 vCPU-minutes."]}}